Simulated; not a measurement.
{"formula": "BaCaPtO3", "space_group": "C2/m", "property": "band gap under pressure", "method": {"name": "r²SCAN, from cells of slightly less and more volume with the shape and atoms relaxed, at 0 K", "program": "dft", "known_error": "In our tests of r²SCAN on nine mostly stiff crystals without moments, the gap's dE/d ln V was on average 1.0 eV from the measured one and its dE/dP 7 meV per GPa, though a soft crystal's error per GPa can be many times that."}, "notes": ["The slopes leave out spin–orbit coupling, which can change them.", "The remaining notes are on the crystal's structure and ground state.", "In our tests on compounds of Rh, Ir, Pd, Pt or Au with oxygen or a halogen, the gap in r²SCAN was typically 30 to 50% narrower than HSE06's, which may itself be too wide."], "caution": "Some of these results are doubtful; see the notes after them.", "structure": {"cell": {"a": 13.227, "b": 3.959, "c": 7.354, "beta": 105.84}, "sites": [["Ba", "4i", 0.1439, 0, 0.076], ["Ca", "4i", 0.1497, 0, 0.5693], ["Pt", "4i", 0.4977, 0, 0.7336], ["O", "4i", -0.0006, 0, 0.3041], ["O", "4i", 0.335, 0, 0.6466], ["O", "4i", 0.3418, 0, 0.1931]], "relaxed_in": "r²SCAN", "starting_structure": "a calculated one from the Alexandria database"}, "values": {"gap_slope_with_pressure_meV_per_GPa": 8.5, "gap_slope_with_log_volume_eV": -0.88, "least_direct_gap_slope_with_log_volume_eV": 0.81, "hydrostatic_bulk_modulus_GPa": 104}, "ground_state": {"method": "r²SCAN", "program": "dft", "energy_above_hull_meV_per_atom": 59, "band_gap_eV": 1.12, "band_gap_with_spin_orbit_eV": 1.1, "magnetic_order": "none"}, "notes_on_the_results": {"notes": ["With 2% less and more volume (steps of 0.02 in ln V), and the shape and atoms relaxed, the pressure changes by +2.18 and −1.99 GPa, which is a bulk modulus of 104 GPa. Each 1% of volume changes a by 0.26%, b by 0.18% and c by 0.57%, and the angles too.", "The r²SCAN gap changes by +18 meV when squeezed and by −18 meV when stretched, so dE/d ln V is −0.88 eV and dE/dP is 8.5 meV per GPa.", "The least direct gap changes by −16 meV when squeezed and by +17 meV when stretched, so its dE/d ln V is 0.81 eV and its dE/dP is −7.8 meV per GPa.", "A slope of under 1 eV in the volume is within the method's error, so even its sign is unsure."]}, "run_times": {"this_property": ["r²SCAN relaxation in a fixed cell, 7 runs (12 atoms, 225 k-points): from 9 s (2 steps) to 21 s (5 steps) on 16 vCPUs (AMD EPYC), summing to 1.9 min.", "r²SCAN single point with band energies, 3 runs (12 atoms, 60 k-points): from 15 s (bands at 64 k-points) to 16 s (bands at 65 k-points) on 4 vCPUs (AMD EPYC), summing to 47 s.", "Together these used 34 vCPU-minutes."]}}